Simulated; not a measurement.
{"formula": "Rb3Cm(PO4)2", "space_group": "P-3m1", "property": "electric field gradients and quadrupole couplings", "method": {"name": "r²SCAN", "program": "dft", "known_error": "In our tests on 74 crystals, none a known magnet or with a U, 83 quadrupole couplings lay typically 10% from the measured ones, but small ones can be far off, and in four salts with nearly degenerate d orbitals Fe's Mössbauer splittings were mostly 1.6 to 3 times too large."}, "notes": ["The gradients are for atoms at rest. Vzz is the tensor's principal value of largest size. A coupling is the size of eQVzz/h, for the isotope's tabulated quadrupole moment Q (Stone, IAEA, INDC(NDS)-0833, 2021). A site's number counts its element's sites in the structure's order.", "Spin–orbit coupling is left out, which can move the gradients at and beside Cm. In our tests it moved some heavy elements' by next to nothing, and Bi's in Bi₂Se₃ by over half.", "The gradients are those of the magnetic state, whose order, uneven filling of the orbitals or slight distortion can give a site a gradient or an asymmetry that the structure's symmetry forbids. Where it makes a site's atoms differ, the largest is given. An NQR line leaves out the hyperfine field of that order, which would split it.", "The remaining notes are on the crystal's structure and ground state.", "Nearly all the compounds of Cm from which the hull is built are copies of like elements' compounds, so a missing competing phase is likelier than usual.", "The gap in r²SCAN is typically 20 to 30% too narrow, by our tests.", "With spin–orbit coupling a gap in r²SCAN is usually too narrow, so it needn't be nearer the real one than the gap without.", "r²SCAN can choose the wrong magnetic order, or give one to a crystal that really has none."], "caution": "The crystal's structure or ground state is in some doubt; see the notes after the results.", "values": {"sites": {"Rb1": {"Vzz_1e21_V_per_m2": 0.33, "asymmetry": 0.0, "Vzz_axis": "along c", "isotope": "87Rb", "quadrupole_coupling_size_MHz": 1.05, "highest_NQR_line_MHz": 0.527}, "Rb2": {"Vzz_1e21_V_per_m2": 0.34, "asymmetry": 0.0, "Vzz_axis": "along c (towards a neighbouring O)", "isotope": "87Rb", "quadrupole_coupling_size_MHz": 1.11, "highest_NQR_line_MHz": 0.556}, "Cm": {"Vzz_1e21_V_per_m2": null}, "P": {"Vzz_1e21_V_per_m2": -2.71, "asymmetry": 0.0}, "O1": {"Vzz_1e21_V_per_m2": 7.41, "asymmetry": 0.0, "isotope": "17O", "quadrupole_coupling_size_MHz": 4.59, "highest_NQR_line_MHz": 1.38}, "O2": {"Vzz_1e21_V_per_m2": 8.72, "asymmetry": 0.01, "isotope": "17O", "quadrupole_coupling_size_MHz": 5.4, "highest_NQR_line_MHz": 1.62}}}, "structure": {"cell": {"a": 5.801, "c": 8.104}, "sites": [["Rb", "1a", 0, 0, 0], ["Rb", "2d", "1/3", "2/3", 0.2555], ["Cm", "1b", 0, 0, 0.5], ["P", "2d", "1/3", "2/3", 0.7357], ["O", "2d", "1/3", "2/3", 0.9222], ["O", "6i", 0.1883, 0.8117, 0.6681]], "relaxed_in": "r²SCAN", "starting_structure": "a guess, made by putting other elements into another crystal's structure, with its cell estimated from like compounds, by learned potentials and a fit to DFT's volumes"}, "ground_state": {"method": "r²SCAN", "program": "dft", "energy_above_hull_meV_per_atom": 0, "magnetic_order": "antiferromagnetic", "kind_of_order_is_decided_in_this_method": false}, "notes_on_the_results": {"notes": ["In 10²¹ V/m², Vzz comes out as +6.87 (asymmetry 0.00) at Cm. That isn't given as a value, since the f shell may be partly filled, and this calculation can't be relied on for which of its orbitals are filled.", "The remaining notes are on the crystal's structure and ground state.", "The magnetic order is undecided, since the lowest states are too close to rank with confidence.", "The gap depends on the order: in r²SCAN and on the same k-points, another state, with a net moment of 7.0 μB per formula unit, has a gap that is 0.06 eV narrower."]}, "run_times": {"this_property": ["r²SCAN single point with electric field gradients (28 atoms, 120 k-points, spin-polarised): 79 s on 16 vCPUs (Intel Xeon)."]}}